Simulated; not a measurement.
{"material": "YZn on Ge(110)", "family": "metallic compounds on silicon and germanium", "design": {"semiconductor": "Ge", "face": "(110)", "contact": "YZn"}, "name": "YZn on Ge(110)", "semiconductor": "Ge", "semiconductor_face": "(110)", "contact": "YZn", "contact_structure": "relaxed from COD 1541248", "contact_space_group": "Pm-3m", "spin": "none, so any magnetic order is left out", "terminating_element": null, "segregated_element": null, "method": "Periodic cells of alternating semiconductor and contact, each with two interfaces and its own orientation of the contact, which takes the strain. The learned potential PET-MAD chose each cell's endings and arrangement. Our DFT code then relaxed all but the semiconductor's middle in r²SCAN (PAW, 480 eV). A barrier joins r²SCAN's Fermi level to the bulk's HSE06 band edges through the electrostatic potential in that middle, with spin–orbit coupling in the valence edge. It and the interface energy are means of the cell's two interfaces. The interface energy is against the bulk semiconductor and the strained contact, whose strain energy is the learned potential's, at the chemical potentials given, which are in the middle of any range that is left free, and against the pure element for any added atoms. That with no reservoir has each cell at the potentials that favour it least, of those that the two crystals allow. A relaxation has settled once its forces are under 0.12 eV/Å and the next step promises under 0.03 eV, or once they are under 0.35 eV/Å and two steps have gained under 0.03 eV.", "check_against_measurements": {"summary": "This method failed its comparison with measurements on such contacts. Against published barriers of 12 compound contacts on Si and Ge, half of them sputtered nitrides and most with one reading, it was 0.30 eV off (root mean square). The difference between two contacts was 0.36 eV off, which is worse than the 0.26 eV of predicting none, and had the right sign in only 7 of 18 pairs that differ by 0.2 eV or more. Three of the nitrides, including the worst miss, had an amorphous layer at the interface, which the calculation lacks, but it fails without them too. SiGe and interface energies are unchecked. So these values are this method's, and aren't known to be a real contact's.", "properties": {}}, "known_limit": "In the comparison with measurements, six of the seven contacts on Ge whose electron barriers were calculated under 0.35 eV measure 0.49 to 0.60 eV. So a low calculated electron barrier on Ge, or a high one for holes, is probably not a real contact's.", "notes": ["every interface is clean and at 0 K; the search lets the outer 3 to 4 Å of each crystal mix, which for a reactive metal can take up most or all of the contact, as that may be only 11 Å thick", "the search is short and can miss the lowest arrangement, and the barriers have no image lowering or band bending", "the k-mesh is shifted to leave out the zone's centre, so states at a band's very edge aren't sampled; a negative barrier means that the Fermi level lies in the band, and its size is rough", "VASP supplied the band edges' small steps from the k-mesh to the true extrema, and the spin–orbit shift"], "caution": "Some of these results are doubtful; see the notes after them.", "electron_barrier_eV": 0.62, "hole_barrier_eV": 0.03, "hse06_band_gap_eV": 0.65, "interface_energy_J_per_m2": -0.97, "interface_energy_with_no_reservoir_J_per_m2": -0.78, "values_are": "means over the cells", "cells_without_a_result": 0, "barrier_standard_error_eV": 0.17, "barrier_standard_error_is": "from the difference between a cell's two interfaces", "chemical_potentials_against_the_elements_eV": {"Ge": 0.0, "Y": -0.41, "Zn": -0.41}, "cells": [{"contact_face": "(110)", "contact_strains_percent": [-2.5, -2.5], "area_angstrom2": 68.3, "formula": "Ge76Y28Zn24", "electron_barrier_eV": 0.62, "hole_barrier_eV": 0.03, "interface_energy_J_per_m2": -0.97, "rough_electron_barriers_at_the_semiconductors_upper_and_lower_faces_from_the_field_in_its_middle_eV": [0.46, 0.79], "depth_of_the_deepest_atom_whose_bonding_differs_from_the_bulks_angstrom": 3.8, "k_mesh": [4, 4, 1], "largest_force_eV_per_angstrom": 0.034, "relaxation_settled": true, "thickest_mixed_layer_angstrom": 4.9, "contact_atoms": 52, "contact_atoms_over_3.6_angstrom_from_the_semiconductors": 23, "structure_from_the_learned_potential": {"lattice_angstrom": [[4.013, 5.676, 0.0], [-8.027, 5.676, 0.0], [1.989, -2.334, 42.395]], "species": ["Zn", "Y", "Y", "Zn", "Zn", "Y", "Y", "Zn", "Zn", "Zn", "Zn", "Ge", "Zn", "Ge", "Y", "Y", "Ge", "Ge", "Y", "Y", "Y", "Ge", "Ge", "Y", "Ge", "Ge", "Ge", "Ge", "Ge", "Ge", "Ge", "Ge", "Ge", "Ge", "Ge", "Ge", "Ge", "Ge", "Ge", "Ge", "Ge", "Ge", "Ge", "Ge", "Ge", "Ge", "Ge", "Ge", "Ge", "Ge", "Ge", "Ge", "Ge", "Ge", "Ge", "Ge", "Ge", "Ge", "Ge", "Ge", "Ge", "Ge", "Ge", "Ge", "Ge", "Ge", "Ge", "Ge", "Ge", "Ge", "Ge", "Ge", "Ge", "Ge", "Ge", "Ge", "Ge", "Ge", "Ge", "Ge", "Ge", "Ge", "Ge", "Ge", "Ge", "Y", "Y", "Ge", "Ge", "Ge", "Ge", "Y", "Y", "Ge", "Ge", "Ge", "Ge", "Y", "Y", "Zn", "Ge", "Zn", "Zn", "Y", "Y", "Zn", "Zn", "Zn", "Zn", "Y", "Y", "Zn", "Y", "Zn", "Y", "Zn", "Y", "Zn", "Y", "Zn", "Y", "Zn", "Y", "Zn", "Y", "Zn", "Y", "Zn"], "cartesian_positions_angstrom": [[-2.676, 8.163, -18.048], [-4.16, 10.775, -17.965], [0.295, 7.618, -17.746], [-0.658, 2.301, -17.45], [-5.224, 4.701, -17.744], [-2.172, 5.114, -17.513], [-5.555, 7.65, -17.267], [0.936, 4.622, -17.066], [2.132, 6.504, -15.661], [-4.443, 5.46, -15.451], [-7.012, 5.897, -15.38], [-0.537, 6.04, -15.301], [-5.019, 9.773, -15.248], [-2.994, 3.392, -15.152], [-2.208, 8.485, -15.115], [0.017, 3.075, -14.479], [-5.076, 7.493, -14.223], [3.287, 5.969, -13.506], [-2.536, 5.455, -12.99], [0.71, 7.187, -12.813], [-6.146, 5.556, -12.332], [-2.031, 8.334, -12.246], [-0.061, 4.198, -11.95], [-5.091, 9.233, -11.901], [-4.017, 5.591, -10.224], [-1.933, 1.55, -10.187], [-2.028, 7.11, -10.081], [3.999, 5.664, -10.039], [0.032, 5.664, -10.003], [-6.039, 7.178, -10.004], [-3.99, 4.295, -8.1], [-2.037, 2.799, -8.066], [-1.987, 8.536, -8.043], [-3.998, 9.955, -8.024], [-0.034, 4.233, -8.0], [2.014, 2.86, -7.993], [-2.007, 7.095, -6.02], [-6.02, 7.095, -6.02], [2.007, 7.095, -6.02], [-4.013, 5.676, -6.02], [-8.027, 5.676, -6.02], [0.0, 5.676, -6.02], [-4.013, 4.257, -4.013], [-4.013, 9.932, -4.013], [0.0, 4.257, -4.013], [-2.007, 8.514, -4.013], [-6.02, 8.514, -4.013], [-2.007, 2.838, -4.013], [-2.007, 7.095, -2.007], [-6.02, 7.095, -2.007], [2.007, 7.095, -2.007], [-4.013, 5.676, -2.007], [-8.027, 5.676, -2.007], [0.0, 5.676, -2.007], [-4.013, 4.257, 0.0], [-4.013, 9.932, 0.0], [0.0, 4.257, 0.0], [-2.007, 8.514, 0.0], [-6.02, 8.514, 0.0], [-2.007, 2.838, 0.0], [-2.007, 7.095, 2.007], [-6.02, 7.095, 2.007], [2.007, 7.095, 2.007], [-4.013, 5.676, 2.007], [-8.027, 5.676, 2.007], [0.0, 5.676, 2.007], [-4.013, 4.257, 4.013], [-4.013, 9.932, 4.013], [0.0, 4.257, 4.013], [-2.007, 8.514, 4.013], [-6.02, 8.514, 4.013], [-2.007, 2.838, 4.013], [-2.007, 7.095, 6.02], [-6.02, 7.095, 6.02], [2.007, 7.095, 6.02], [-4.013, 5.676, 6.02], [-8.027, 5.676, 6.02], [0.0, 5.676, 6.02], [-4.105, 9.9, 8.018], [-3.937, 4.283, 7.993], [-5.99, 8.285, 8.196], [0.098, 4.152, 8.115], [-1.996, 2.636, 8.281], [-1.95, 8.471, 8.166], [3.162, 6.116, 9.675], [-5.976, 5.605, 9.613], [-1.933, 5.865, 9.579], [1.058, 5.05, 10.39], [0.46, 7.519, 10.451], [-4.425, 7.506, 10.944], [-3.886, 4.938, 11.478], [0.358, 2.499, 11.814], [-1.844, 8.39, 12.156], [-3.44, 10.88, 12.371], [-1.546, 5.16, 12.563], [-2.738, 2.814, 12.677], [-4.801, 8.849, 12.937], [1.457, 5.734, 13.482], [-4.705, 5.938, 14.003], [-1.718, 6.492, 14.698], [0.322, 0.841, 14.536], [1.589, 2.983, 14.697], [-0.356, 8.573, 14.704], [-1.301, 3.391, 15.16], [-3.301, 9.306, 15.461], [-3.208, 6.644, 16.76], [1.259, 4.24, 16.761], [-4.536, 4.306, 16.822], [2.847, 6.224, 16.565], [-0.057, 6.934, 17.112], [-6.218, 6.922, 17.168], [-2.052, 4.63, 17.701], [2.275, 5.444, 19.288], [-3.382, 2.796, 19.503], [-2.531, 8.844, 19.05], [-6.935, 6.105, 20.004], [-0.347, 3.012, 19.308], [-1.049, 6.001, 19.732], [-4.019, 5.65, 19.568], [-5.429, 8.28, 19.875], [-3.986, 10.008, 22.033], [-0.511, 1.596, 21.983], [0.505, 6.928, 21.942], [-5.035, 3.891, 21.804], [-5.552, 6.916, 22.586], [0.998, 3.893, 22.0], [-2.029, 4.32, 22.189], [-2.567, 7.251, 21.732]]}, "structure_relaxed_in_r2scan": {"lattice_angstrom": [[4.013, 5.676, 0.0], [-8.027, 5.676, 0.0], [2.01, -2.295, 42.302]], "species": ["Zn", "Y", "Y", "Zn", "Zn", "Y", "Y", "Zn", "Zn", "Zn", "Zn", "Ge", "Zn", "Ge", "Y", "Y", "Ge", "Ge", "Y", "Y", "Y", "Ge", "Ge", "Y", "Ge", "Ge", "Ge", "Ge", "Ge", "Ge", "Ge", "Ge", "Ge", "Ge", "Ge", "Ge", "Ge", "Ge", "Ge", "Ge", "Ge", "Ge", "Ge", "Ge", "Ge", "Ge", "Ge", "Ge", "Ge", "Ge", "Ge", "Ge", "Ge", "Ge", "Ge", "Ge", "Ge", "Ge", "Ge", "Ge", "Ge", "Ge", "Ge", "Ge", "Ge", "Ge", "Ge", "Ge", "Ge", "Ge", "Ge", "Ge", "Ge", "Ge", "Ge", "Ge", "Ge", "Ge", "Ge", "Ge", "Ge", "Ge", "Ge", "Ge", "Ge", "Y", "Y", "Ge", "Ge", "Ge", "Ge", "Y", "Y", "Ge", "Ge", "Ge", "Ge", "Y", "Y", "Zn", "Ge", "Zn", "Zn", "Y", "Y", "Zn", "Zn", "Zn", "Zn", "Y", "Y", "Zn", "Y", "Zn", "Y", "Zn", "Y", "Zn", "Y", "Zn", "Y", "Zn", "Y", "Zn", "Y", "Zn", "Y", "Zn"], "cartesian_positions_angstrom": [[-2.685, 8.118, -18.023], [-4.088, 10.75, -17.907], [0.326, 7.676, -17.702], [-0.659, 2.264, -17.438], [-5.166, 4.687, -17.745], [-2.088, 5.113, -17.524], [-5.567, 7.68, -17.26], [0.955, 4.645, -17.102], [2.133, 6.497, -15.631], [-4.446, 5.531, -15.454], [-7.012, 5.925, -15.315], [-0.444, 6.042, -15.334], [-4.989, 9.789, -15.2], [-3.059, 3.482, -15.195], [-2.172, 8.475, -15.092], [-0.007, 3.076, -14.508], [-5.117, 7.518, -14.175], [3.248, 6.029, -13.451], [-2.546, 5.433, -12.986], [0.658, 7.244, -12.819], [-6.136, 5.518, -12.285], [-2.116, 8.286, -12.262], [-0.096, 4.205, -11.969], [-5.18, 9.304, -11.86], [-4.009, 5.582, -10.201], [-1.925, 1.523, -10.206], [-2.03, 7.12, -10.07], [4.025, 5.662, -10.025], [0.026, 5.673, -10.005], [-6.021, 7.175, -9.992], [-3.984, 4.282, -8.082], [-2.03, 2.782, -8.076], [-1.989, 8.54, -8.03], [-3.994, 9.954, -8.01], [-0.033, 4.228, -8.0], [2.015, 2.869, -7.981], [-2.007, 7.095, -6.02], [-6.02, 7.095, -6.02], [2.007, 7.095, -6.02], [-4.013, 5.676, -6.02], [-8.027, 5.676, -6.02], [0.0, 5.676, -6.02], [-4.013, 4.257, -4.013], [-4.013, 9.932, -4.013], [0.0, 4.257, -4.013], [-2.007, 8.514, -4.013], [-6.02, 8.514, -4.013], [-2.007, 2.838, -4.013], [-2.007, 7.095, -2.007], [-6.02, 7.095, -2.007], [2.007, 7.095, -2.007], [-4.013, 5.676, -2.007], [-8.027, 5.676, -2.007], [0.0, 5.676, -2.007], [-4.013, 4.257, 0.0], [-4.013, 9.932, 0.0], [0.0, 4.257, 0.0], [-2.007, 8.514, 0.0], [-6.02, 8.514, 0.0], [-2.007, 2.838, 0.0], [-2.007, 7.095, 2.007], [-6.02, 7.095, 2.007], [2.007, 7.095, 2.007], [-4.013, 5.676, 2.007], [-8.027, 5.676, 2.007], [0.0, 5.676, 2.007], [-4.013, 4.257, 4.013], [-4.013, 9.932, 4.013], [0.0, 4.257, 4.013], [-2.007, 8.514, 4.013], [-6.02, 8.514, 4.013], [-2.007, 2.838, 4.013], [-2.007, 7.095, 6.02], [-6.02, 7.095, 6.02], [2.007, 7.095, 6.02], [-4.013, 5.676, 6.02], [-8.027, 5.676, 6.02], [0.0, 5.676, 6.02], [-4.093, 9.863, 8.013], [-3.955, 4.292, 7.971], [-5.985, 8.251, 8.2], [0.109, 4.108, 8.085], [-2.087, 2.693, 8.269], [-1.971, 8.46, 8.147], [3.261, 5.955, 9.885], [-5.94, 5.548, 9.578], [-1.941, 5.9, 9.525], [1.048, 5.021, 10.324], [0.504, 7.488, 10.411], [-4.381, 7.408, 10.952], [-3.869, 4.909, 11.473], [0.31, 2.511, 11.764], [-1.809, 8.343, 12.12], [-3.396, 10.846, 12.366], [-1.541, 5.237, 12.562], [-2.732, 2.875, 12.644], [-4.819, 8.841, 12.852], [1.434, 5.773, 13.291], [-4.734, 5.998, 13.96], [-1.761, 6.565, 14.686], [0.271, 0.904, 14.473], [1.594, 3.007, 14.634], [-0.337, 8.629, 14.646], [-1.292, 3.458, 15.104], [-3.276, 9.308, 15.34], [-3.226, 6.683, 16.739], [1.25, 4.292, 16.694], [-4.504, 4.335, 16.782], [2.836, 6.284, 16.511], [-0.06, 7.007, 17.072], [-6.199, 6.951, 17.108], [-1.973, 4.716, 17.65], [2.26, 5.451, 19.235], [-3.32, 2.809, 19.492], [-2.502, 8.795, 19.056], [-6.963, 6.05, 19.928], [-0.316, 2.987, 19.276], [-1.078, 5.973, 19.714], [-4.028, 5.613, 19.509], [-5.43, 8.273, 19.779], [-4.025, 9.945, 22.018], [-0.522, 1.552, 21.95], [0.517, 6.878, 21.873], [-5.046, 3.859, 21.778], [-5.555, 6.85, 22.458], [0.973, 3.868, 21.934], [-2.046, 4.262, 22.139], [-2.541, 7.176, 21.744]]}}], "notes_on_the_results": {"notes": ["at hole barriers under 0.02 eV the Fermi level is inside r²SCAN's own valence band, whose holes may hold the barrier up", "in its cell the two crystals have mixed, so the interface isn't abrupt: the barrier there is that of the mixed layer found, and not of the contact's own crystal and face, and the interface energy includes the heat of that reaction, as far as this thin cell and short search let it go", "the search could add or remove atoms at the chemical potentials given, as if from a reservoir, and the interface energy includes what that gained; had the two crystals been their only source, with pure elements left over, the same cells would give −0.78 J/m², or less if those elements reacted in turn"]}, "run_times": ["structure search with the learned potential PET-MAD (128 atoms): 534 s on 16 vCPUs (AMD EPYC).", "r²SCAN relaxation in our DFT code (128 atoms): 152 s on 16 vCPUs (AMD EPYC).", "r²SCAN single point in our DFT code (128 atoms): 669 s on 60 vCPUs (Intel Xeon)."]}